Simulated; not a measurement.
{"title": "The residual resistivity of TiAl (L10) with O between the sites, 2.9 for each 100 of all its sites", "composition, at.%": {"Ti": 48.6, "Al": 48.6, "O": 2.9}, "the perfect crystal": "TiAl (L10), P4/mmm (123)", "series": ["The residual resistivity of TiAl (L10) with O between the sites", "The residual resistivity of TiAl (L10) with defects, about 3 for each 100 of all the crystal's sites", "The residual resistivity of conductors with O between the sites, about 3 for each 100 of all the crystal's sites"], "method": "The Kubo–Greenwood formula, summed by our own script on the levels and velocities of plane-wave PAW DFT in VASP 6.6.1, in r²SCAN, PBEsol and LDA, all on structures that PBEsol relaxed at 520 eV on 2×2×2 k-points. Each method has one self-consistent run on each cell, on 8 other inequivalent k-points, at 400 eV, with a Gaussian smearing of 0.1 eV and the PBE PAW datasets O, Al and Ti_pv. The runs have no spin, and no moments were tried. A periodic cell conducts perfectly by itself, so each one's conductivity, as a mean over directions, was summed with an added scattering rate η of 0.1 to 0.5 eV (a Lorentzian's half width), and fitted to 1/(ρ + aη) + cη. The result is the cells' mean ρ, and the extrapolation is our own. The atoms are at rest, so it leaves out phonons, as well as grain boundaries, surfaces, spin–orbit coupling and localisation beyond the cell.", "structures found by": "Three supercells of different shapes each had 102 Ti and 102 Al sites. In each, 6 O atoms were put at random, but at least 2.45 Å apart, on images of one place. That place is the lowest that the learned potential PET-MAD found for a lone one, by relaxing it from 6 holes and points between neighbours. Each cell was shaken and relaxed on PET-MAD, and PBEsol then relaxed its atoms and its cell. The disorder is frozen in, and wasn't annealed. We didn't calculate whether the crystal would hold so much, or would hold it in this form, so a real film may instead have other defects, clusters or a second phase.", "our tests": "We compared about 680 of our results with about 3 defects for each 100 sites, in PBEsol, with the dilute limit by another method and program, which they needn't match exactly. In hosts with ample carriers, about 530 defects with no spin gave a median of 0.99 times that limit, with four fifths between 0.78 and 1.22 times, and all between 0.3 and 2.5. Another 70 weak scatterers, whose limit is under 5 µΩ·cm, gave 0.8 to 2.3 times, and 34 that were run with spin 0.2 to 1.9. In semimetals and other hosts with few carriers, 46 gave 0.1 to 3.3 times. That leaves out the cases that we call unresolved and ten whose guests lay in another place, and no larger amount was compared. The functionals share these errors, so their spread is no bound on them.", "lab check": "This method narrowly passed its lab check on crystals. r²SCAN (or PBEsol, for three with moments) was off by a factor of 1.32 on average, where our limit for passing is 1.35, against the measured residual resistivities of 21 crystals with 2 to 26% of vacancies or solutes. It gave 0.6 to 1.3 times the measured value, but 3.5 times for one nitride whose perfect crystal is unstable. It put in the right order all ten pairs that differ only in amount, and whose measured values differ by over 20%. None had interstitials or exchanged atoms, and none was of NiAl, TiN, Ru, Mo, Rh or Ir.", "doubts": ["These cells have no spin, though r²SCAN gives their host or guest moments in some of our other runs. So r²SCAN's value may not be for its own lowest state."], "results": {"r²SCAN": {"the residual resistivity, in µΩ·cm": 38.8, "the same from each cell alone, µΩ·cm": [39.8, 39.3, 37.3], "the same from η of 0.2 to 0.6 eV, µΩ·cm": 43.3, "the same for the perfect crystal, which should give zero, µΩ·cm": 2.1, "states at the Fermi level, per eV and atom": 0.73, "the perfect crystal's states there": 0.75}, "PBEsol": {"the residual resistivity, in µΩ·cm": 36.8, "the same from each cell alone, µΩ·cm": [38.2, 36.6, 35.6], "the same from η of 0.2 to 0.6 eV, µΩ·cm": 41.6, "the same for the perfect crystal, which should give zero, µΩ·cm": 2.7, "states at the Fermi level, per eV and atom": 0.84, "the perfect crystal's states there": 0.89}, "LDA": {"the residual resistivity, in µΩ·cm": 36.4, "the same from each cell alone, µΩ·cm": [37.7, 36.5, 35.1], "the same from η of 0.2 to 0.6 eV, µΩ·cm": 41.2, "the same for the perfect crystal, which should give zero, µΩ·cm": 2.8, "states at the Fermi level, per eV and atom": 0.85, "the perfect crystal's states there": 0.91}}, "the methods' range, as % of their mean": 6, "the resistivity over the number of defects for each 100 of all the sites, µΩ·cm": {"r²SCAN": 13, "PBEsol": 13, "LDA": 12}, "the relaxed cells, in PBEsol": {"density, g/cm³": 3.94, "the perfect crystal's density, g/cm³": 3.94, "swelling over the perfect crystal with as many sites, % by volume (unsure by 0.5 points or more)": 1.1, "a guest's mean number of host atoms within 1.25 times its distance from the second nearest": {"Al": 1.3, "Ti": 4.0}, "the largest principal strain of any cell against the perfect crystal, at equal volumes, % (unsure by up to 2 points)": 0.3, "rms move of the atoms from their sites, Å": 0.06, "shortest and typical distance from an atom of the first element to the nearest of the second, Å": {"O–O": [2.76, 4.78], "O–Al": [1.82, 1.84], "O–Ti": [2.02, 2.05], "Al–Al": [2.73, 2.78], "Al–Ti": [2.65, 2.81], "Ti–Ti": [2.75, 2.78]}}, "the first cell": {"vectors, Å": [[0.007, 11.204, -8.126], [-14.016, -2.811, -4.066], [-5.601, 8.405, 12.196]], "atoms, Å": [["O", -5.61, 8.41, 5.64], ["O", -16.8, 13.98, -1.58], ["O", -16.81, 14.02, 2.36], ["O", -8.42, 13.99, 5.68], ["O", -16.8, 11.22, -1.51], ["O", -8.42, 2.79, 2.45], ["Al", -16.81, 2.78, 3.92], ["Al", -16.76, 5.6, -0.06], ["Al", -16.84, 5.56, 4.07], ["Al", -16.8, 16.84, 0.07], ["Al", -16.8, 8.35, 0.03], ["Al", -16.81, 8.37, 4.08], ["Al", -16.8, 11.22, -4.2], ["Al", -16.8, 11.18, 0.32], ["Al", -16.81, 11.14, 4.08], ["Al", -16.8, 14.01, 0.25], ["Al", -14.02, 0.0, -4.05], ["Al", -13.99, 0.0, -0.02], ["Al", -14.0, 2.79, -4.07], ["Al", -13.99, 2.81, -0.03], ["Al", -14.03, 14.0, -4.06], ["Al", -14.07, 5.6, -8.1], ["Al", -13.99, 5.6, -4.08], ["Al", -14.0, 5.6, -0.02], ["Al", -14.01, 5.58, 4.07], ["Al", -14.0, 5.61, 8.14], ["Al", -14.02, 8.41, -8.13], ["Al", -14.0, 8.41, -4.08], ["Al", -14.0, 8.38, 0.0], ["Al", -14.0, 8.38, 4.08], ["Al", -14.0, 8.4, 8.12], ["Al", -14.03, 11.2, -4.07], ["Al", -13.96, 11.17, 0.05], ["Al", -13.99, 11.18, 4.08], ["Al", -13.98, 14.0, 0.06], ["Al", -13.96, 14.01, 4.09], ["Al", -11.21, 0.0, -4.07], ["Al", -11.21, 0.02, -0.01], ["Al", -11.21, 2.81, -4.1], ["Al", -11.18, 2.8, 0.0], ["Al", -11.26, 14.0, -4.03], ["Al", -11.21, 5.6, -7.95], ["Al", -11.21, 5.61, -4.1], ["Al", -11.21, 5.59, -0.01], ["Al", -11.22, 5.6, 4.07], ["Al", -11.21, 5.6, 8.13], ["Al", -11.21, 8.46, -8.11], ["Al", -11.2, 8.39, -4.08], ["Al", -11.22, 8.39, -0.01], ["Al", -11.21, 8.39, 4.07], ["Al", -11.21, 8.4, 8.13], ["Al", -11.22, 11.2, -4.06], ["Al", -11.2, 11.19, 0.0], ["Al", -11.2, 11.19, 4.07], ["Al", -11.19, 14.0, 0.01], ["Al", -11.22, 14.0, 4.04], ["Al", -8.41, 0.03, 0.0], ["Al", -8.4, 2.8, -4.09], ["Al", -8.41, 2.8, -0.14], ["Al", -8.41, 14.0, -3.83], ["Al", -8.41, 5.61, -4.08], ["Al", -8.42, 5.57, 0.0], ["Al", -8.42, 5.64, 4.09], ["Al", -8.39, 16.8, 0.01], ["Al", -8.39, 8.42, -8.13], ["Al", -8.41, 8.39, -4.06], ["Al", -8.41, 8.39, 0.0], ["Al", -8.45, 8.4, 4.03], ["Al", -8.38, 8.41, 8.13], ["Al", -8.41, 11.15, -4.03], ["Al", -8.4, 11.21, -0.01], ["Al", -8.4, 11.16, 4.03], ["Al", -8.41, 11.22, 8.14], ["Al", -8.39, 14.01, 0.0], ["Al", -8.4, 14.01, 3.83], ["Al", -8.42, 16.85, 4.04], ["Al", -5.61, 0.0, -0.01], ["Al", -5.6, 2.8, -4.07], ["Al", -5.63, 2.78, 0.01], ["Al", -5.58, 13.99, -4.05], ["Al", -5.58, 5.6, -4.07], ["Al", -5.62, 5.59, 0.01], ["Al", -5.61, 5.57, 4.01], ["Al", -5.57, 5.64, 8.12], ["Al", -5.6, 8.41, -8.14], ["Al", -5.61, 8.4, -4.05], ["Al", -5.61, 8.4, 0.01], ["Al", -5.6, 8.4, 3.8], ["Al", -5.59, 8.4, 8.27], ["Al", -5.61, 11.19, -4.05], ["Al", -5.59, 11.21, 0.0], ["Al", -5.6, 11.24, 4.03], ["Al", -5.6, 11.16, 8.14], ["Al", -5.58, 14.01, -0.01], ["Al", -5.6, 14.0, 4.08], ["Al", -5.63, 16.8, 4.13], ["Al", -2.82, 0.0, 0.0], ["Al", -2.81, 2.79, 0.02], ["Al", -2.8, 2.79, 4.04], ["Al", -2.82, 5.6, -3.91], ["Al", -2.8, 5.59, 0.01], ["Al", -2.78, 5.61, 4.02], ["Al", -2.82, 8.38, -4.05], ["Al", -2.8, 8.42, 0.01], ["Al", -2.8, 11.19, -4.06], ["Al", -2.79, 11.24, -0.01], ["Al", -0.02, 0.02, 0.02], ["Al", -0.04, 5.58, -4.05], ["Ti", -15.4, 4.22, 6.09], ["Ti", -15.4, 6.96, 2.05], ["Ti", -15.41, 6.99, 6.1], ["Ti", -9.8, -1.36, -2.03], ["Ti", -15.38, 9.74, 2.03], ["Ti", -15.41, 9.78, 6.1], ["Ti", -15.38, 12.59, -2.06], ["Ti", -15.33, 12.56, 2.07], ["Ti", -9.79, 4.19, -6.13], ["Ti", -15.35, 15.47, 2.06], ["Ti", -12.59, 1.41, -2.05], ["Ti", -12.62, 1.41, 2.02], ["Ti", -12.59, 4.2, -2.04], ["Ti", -12.63, 4.19, 2.02], ["Ti", -12.62, 15.4, -2.0], ["Ti", -12.62, 7.02, -6.14], ["Ti", -12.6, 7.0, -2.04], ["Ti", -12.62, 6.99, 2.04], ["Ti", -12.61, 6.99, 6.11], ["Ti", -7.0, -1.4, -2.03], ["Ti", -12.61, 9.82, -6.09], ["Ti", -12.6, 9.79, -2.05], ["Ti", -12.59, 9.78, 2.06], ["Ti", -12.59, 9.79, 6.1], ["Ti", -7.0, 1.4, -2.08], ["Ti", -12.62, 12.59, -2.01], ["Ti", -12.57, 12.59, 2.03], ["Ti", -6.99, 4.2, -6.09], ["Ti", -12.58, 15.41, 2.03], ["Ti", -7.0, 7.01, -6.09], ["Ti", -9.81, 1.41, -2.1], ["Ti", -9.84, 12.58, -6.08], ["Ti", -9.81, 4.2, -2.09], ["Ti", -9.85, 4.22, 2.04], ["Ti", -9.82, 4.22, 6.08], ["Ti", -9.79, 7.02, -6.15], ["Ti", -9.81, 6.99, -2.02], ["Ti", -9.83, 7.0, 2.01], ["Ti", -9.81, 7.01, 6.13], ["Ti", -9.8, 7.02, 10.14], ["Ti", -9.8, 9.81, -6.1], ["Ti", -9.81, 9.78, -2.01], ["Ti", -9.82, 9.79, 2.0], ["Ti", -9.8, 9.79, 6.12], ["Ti", -4.21, 1.4, -2.04], ["Ti", -9.83, 12.58, -2.05], ["Ti", -9.81, 12.58, 2.05], ["Ti", -9.82, 12.57, 6.09], ["Ti", -9.8, 15.42, 2.04], ["Ti", -4.23, 7.03, -6.1], ["Ti", -6.99, 12.57, -6.09], ["Ti", -7.01, 4.2, -2.08], ["Ti", -7.0, 4.2, 2.03], ["Ti", -6.99, 4.21, 6.07], ["Ti", -7.01, 6.99, -2.03], ["Ti", -7.04, 6.98, 2.03], ["Ti", -7.02, 6.99, 6.11], ["Ti", -7.0, 18.21, 2.08], ["Ti", -7.0, 9.79, -6.11], ["Ti", -7.0, 9.79, -2.01], ["Ti", -7.01, 9.81, 2.03], ["Ti", -7.02, 9.82, 6.11], ["Ti", -7.01, 9.81, 10.22], ["Ti", -6.99, 12.59, -2.05], ["Ti", -6.99, 12.61, 2.04], ["Ti", -6.99, 12.58, 6.13], ["Ti", -1.4, 4.19, -1.99], ["Ti", -6.97, 15.43, 2.05], ["Ti", -7.03, 15.43, 6.12], ["Ti", -1.44, 9.81, -6.09], ["Ti", -4.2, 12.58, -6.08], ["Ti", -4.22, 4.19, -1.97], ["Ti", -4.2, 4.18, 2.02], ["Ti", -4.2, 4.21, 6.01], ["Ti", -4.22, 7.0, -1.96], ["Ti", -4.18, 6.99, 2.03], ["Ti", -4.17, 6.99, 6.02], ["Ti", -18.22, 15.42, -1.97], ["Ti", -4.21, 9.8, -6.08], ["Ti", -4.2, 9.8, -2.03], ["Ti", -4.17, 9.83, 2.03], ["Ti", -4.17, 9.8, 6.11], ["Ti", -18.21, 6.99, 6.15], ["Ti", -4.19, 12.6, -2.07], ["Ti", -4.19, 12.6, 2.0], ["Ti", -18.23, 9.75, 2.05], ["Ti", -12.62, 1.37, -6.1], ["Ti", -4.2, 15.41, 1.98], ["Ti", -18.29, 12.56, 2.08], ["Ti", -12.68, 7.06, -10.15], ["Ti", -1.4, 12.6, -6.09], ["Ti", -15.4, 1.39, -2.03], ["Ti", -15.39, 1.4, 1.92], ["Ti", -1.41, 7.01, -1.97], ["Ti", -15.38, 4.2, -2.07], ["Ti", -15.4, 4.2, 1.99], ["Ti", -15.43, 7.0, -6.08], ["Ti", -15.39, 7.0, -2.07], ["Ti", -15.4, 9.8, -6.16], ["Ti", -15.39, 9.78, -2.03], ["Ti", -12.61, -1.37, -2.04], ["Ti", -12.63, 4.18, -6.15]]}, "run_times": ["relaxations with the learned potential PET-MAD, and not DFT, 5 runs (59 to 210 atoms): 48 to 76 s each on 4 vCPUs (AMD EPYC).", "PBEsol relaxation, in VASP, 4 runs (204 to 210 atoms): 928 to 12,058 s each on 32 vCPUs (AMD EPYC).", "r²SCAN single point with optical matrix elements, in VASP, 6 runs (204 to 210 atoms): 2,212 to 6,112 s each on 32 vCPUs (AMD EPYC, Intel Xeon).", "PBEsol single point with optical matrix elements, in VASP, 6 runs (204 to 210 atoms): 2,200 to 3,553 s each on 32 vCPUs (AMD EPYC, Intel Xeon).", "LDA single point with optical matrix elements, in VASP, 6 runs (204 to 210 atoms): 1,680 to 3,005 s each on 32 vCPUs (AMD EPYC, Intel Xeon)."]}